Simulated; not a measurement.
{"formula": "C4H9Cl3Sn", "space_group": "P2_1/m", "property": "Mössbauer parameters", "of": {"nucleus": "119Sn"}, "method": {"name": "r²SCAN+rVV10", "program": "dft", "known_error": "In our tests its isomer shifts missed 27 measured ones by 0.12 mm/s on average, and its splittings were typically a quarter off, and too large for tin(II)."}, "notes": ["The parameters are for atoms at rest. Velocities are for the γ ray of 23.87 keV. The splitting has the sign of eQVzz, for the excited level's tabulated quadrupole moment Q of −132 mb (Stone, IAEA, INDC(NDS)-0833, 2021).", "The isomer shift is against CaSnO₃ or SnO₂, from the density at the nucleus by a straight line that is fitted to the measured shifts of 27 sites. How well it ranks similar crystals hasn't been tested.", "Spin–orbit coupling is left out, which can move the gradients at and beside Sn. In our tests it moved some heavy elements' by next to nothing, and Bi's in Bi₂Se₃ by over half.", "The remaining notes are on the crystal's structure and ground state.", "In a crystal of molecules, the gap in r²SCAN+rVV10 was typically 35 to 45% narrower than by G₀W₀ in our tests."], "values": {"sites": {"Sn": {"isomer_shift_mm_per_s": 1.74, "quadrupole_splitting_mm_per_s": 1.94, "Vzz_1e21_V_per_m2": -23.3, "asymmetry": 0.06, "Vzz_axis": "towards a neighbouring C"}}}, "structure": {"cell": {"a": 6.172, "b": 9.932, "c": 7.676, "beta": 112.59}, "sites": [["Sn", "2e", 0.0711, 0.25, 0.0025], ["C", "2e", 0.0451, 0.25, 0.7062], ["C", "2e", 0.7859, 0.25, 0.5802], ["C", "4f", 0.171, 0.1235, 0.6845], ["H", "2e", 0.772, 0.25, 0.4335], ["H", "4f", 0.0873, 0.0314, 0.7048], ["H", "4f", 0.1659, 0.1229, 0.54], ["H", "4f", 0.305, 0.6605, 0.4006], ["H", "4f", 0.3548, 0.1221, 0.7806], ["Cl", "2e", 0.7325, 0.25, 0.0727], ["Cl", "4f", 0.2821, 0.0679, 0.1893]], "relaxed_in": "r²SCAN+rVV10", "starting_structure": "a measured one from the Crystallography Open Database"}, "ground_state": {"method": "r²SCAN+rVV10", "program": "dft", "energy_above_hull_meV_per_atom": 38, "magnetic_order": "none"}, "notes_on_the_results": {"notes": ["By Löwdin's projections, Sn's valence shell holds 1.24 s and 1.65 p electrons, of which the p orbital along the axis of Vzz holds 0.64 electrons, and the two across it 0.50 each on average. These counts move charge from anions to cations, so they compare only between sites with like neighbours, and to about 0.03 electron. In our tests an imbalance of under 0.2 electron followed the gradient poorly. In a few test crystals an s electron was worth about +3.6 mm/s of shift, and a p electron −0.4.", "The remaining notes are on the crystal's structure and ground state.", "Its volume ends 5% smaller than in the measured structure from which it began. The calculation leaves out thermal and zero-point expansion."]}, "run_times": {"this_property": ["r²SCAN+rVV10 single point with electric field gradients (34 atoms, 108 k-points): 12 s on 16 vCPUs (AMD EPYC).", "r²SCAN+rVV10 single point (34 atoms, 108 k-points): 16 s on 16 vCPUs (AMD EPYC).", "Together these used 7.5 vCPU-minutes."]}}